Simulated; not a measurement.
{"formula": "AuSb(PO4)2", "space_group": "C2/m", "property": "relaxed structure and formation energy", "method": {"name": "r²SCAN", "program": "dft", "known_error": "On oxides and halides in our tests, it missed measured formation enthalpies by 0.07 eV per atom and volumes by 1% on average. Its competing phases and elements may have used one too. Put on one zero, their energies agreed within 0.13 meV per atom in nine of ten, but about one magnetic run in fifty ended in another state."}, "notes": ["A learned potential took the relaxation's first steps, and DFT finished it. No distortion of lower symmetry was looked for, except any that an order of spins or orbitals brings, so the crystal may be unstable against one.", "The values with spin–orbit coupling rest on a further run, with no atom moved. All the others leave it out.", "The hull is built from a list of measured and predicted phases of these elements, in the same method. Most of those were relaxed by a learned potential and then loosely by DFT, which in a few left the potential's cell as it was.", "In our tests the cohesive energies of 22 transition metals missed by 0.4 eV per atom on average, and a compound carries its elements' errors in proportion.", "A label such as O1 counts that element's sites, in the structure's order.", "The formation energy is relative to fcc Au, rhombohedral Sb, black P (measured enthalpies usually start from red P or else from white P, which lies higher) and O₂ molecules.", "Our list of phases has no other structure of this formula, so none was compared.", "In our tests on compounds of Rh, Ir, Pd, Pt or Au with oxygen or a halogen, the gap in r²SCAN was typically 30 to 50% narrower than HSE06's, which may itself be too wide.", "With spin–orbit coupling a gap in r²SCAN is usually too narrow, so it needn't be nearer the real one than the gap without."], "structure": {"cell": {"a": 8.319, "b": 5.212, "c": 8.458, "beta": 100.99}, "sites": [["Au", "2a", 0, 0, 0], ["Sb", "2c", 0, 0, 0.5], ["P", "4i", 0.3169, 0, 0.3076], ["O", "4i", 0.2174, 0, 0.4446], ["O", "4i", 0.2245, 0, 0.1393], ["O", "8j", 0.0688, 0.2614, 0.6654]], "relaxed_in": "r²SCAN", "before_relaxation": {"source": "a calculated one from the Alexandria database", "space_group": "C2/m", "cell": {"a": 8.478, "b": 5.255, "c": 8.783, "beta": 102.15}, "sites": [["Au", "2a", 0, 0, 0], ["Sb", "2c", 0, 0, 0.5], ["P", "4i", 0.3115, 0, 0.311], ["O", "4i", 0.2142, 0, 0.443], ["O", "4i", 0.2203, 0, 0.1457], ["O", "8j", 0.0747, 0.261, 0.663]]}}, "values": {"formation_energy_eV_per_atom": -1.752, "energy_above_hull_meV_per_atom": 30, "cohesive_energy_eV_per_atom": 4.71, "band_gap_eV": 1.98, "gap_is_direct": false, "least_direct_gap_eV": 2.07, "density_g_per_cm3": 4.69, "volume_Å3_per_atom": 15.0, "magnetic_order": "none", "formation_energy_with_spin_orbit_eV_per_atom": -1.742, "band_gap_with_spin_orbit_eV": 1.69, "least_direct_gap_with_spin_orbit_eV": 1.73, "dimensions_of_bonding": 3, "is_polar": false, "nearest_neighbours_Å": {"P–O": 1.48, "Sb–O": 1.95, "Au–O": 2.01}, "neighbours": {"Au": "2 O at 2.01 Å (180° apart)", "Sb": "6 O (2 at 1.95 and 4 at 1.96 Å) [SbO₆ octahedron]", "P": "4 O (1 at 1.48, 1 at 1.55 and 2 at 1.56 Å)", "O1": "1 P at 1.55 Å and 1 Sb at 1.95 Å (P–O–Sb 146°)", "O2": "1 P at 1.48 Å and 1 Au at 2.01 Å (P–O–Au 145°)", "O3": "1 P at 1.56 Å and 1 Sb at 1.96 Å (P–O–Sb 138°)"}, "lowest_mixture_of_other_formulas": [{"formula": "SbO(PO4)", "space_group": "C2/c", "share_of_atoms": 0.583, "formation_energy_eV_per_atom": -1.939, "structure_is_from": "the Materials Project"}, {"formula": "P2O5", "space_group": "Pnma", "share_of_atoms": 0.194, "formation_energy_eV_per_atom": -2.118, "structure_is_from": "the Materials Project"}, {"formula": "AuPO4", "space_group": "C2/c", "share_of_atoms": 0.167, "formation_energy_eV_per_atom": -1.435, "structure_is_from": "the Materials Project"}, {"formula": "Au", "share_of_atoms": 0.056}], "energy_above_that_mixture_meV_per_atom": 30}, "notes_on_the_results": {"notes": ["Through its 6 O, Sb shares corners with 6 P. Through its 4 O, P shares corners with 3 Sb. That count leaves out Au.", "No moments survive from a start with parallel spins.", "The band gap is indirect, from the zone-boundary point k = (0.5, 0.5, 0) to Γ. The least direct gap lies at Γ. Here k is in the reciprocal axes of the conventional cell."]}, "run_times": {"relaxation_and_ground_state": ["The learned potential PET-MAD, first guess at the structure, which DFT may not use (12 atoms): 8 s on 4 vCPUs (Intel Xeon).", "r²SCAN single point, 3 runs (12 atoms): from 8 s (32 k-points) to 21 s (240 k-points) on 4 vCPUs (AMD EPYC), summing to 42 s.", "r²SCAN relaxation (12 atoms, 63 k-points, 8 steps): 9 s on 16 vCPUs (AMD EPYC).", "r²SCAN single point with band energies (12 atoms, 63 k-points, bands at 101 k-points): 10 s on 16 vCPUs (AMD EPYC).", "r²SCAN single point with band energies (12 atoms, 63 k-points, bands at 37 k-points): 11 s on 4 vCPUs (AMD EPYC).", "r²SCAN+SOC single point with band energies, 2 runs (12 atoms, 32 k-points): 8 s (bands at 10 k-points) and 13 s (with a search for the band edges over many further k-points) on 16 vCPUs.", "Together these used 15 vCPU-minutes."]}}